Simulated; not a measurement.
{"formula": "MnPd9Ga2", "space_group": "P4/mmm", "property": "plasma frequency and Fermi velocity", "method": {"name": "r²SCAN", "program": "The DFT code and BoltzTraP2 26.3.1", "known_error": "In our tests on 28 metals, its plasma frequencies missed the measured ones by 13% in the median and were mostly too high, most of all in the magnets Fe and FeSn, at 1.7 and 2.6 times the measured."}, "notes": ["BoltzTraP2 interpolated the bands from 1056 irreducible k-points. The sums over the Fermi surface are at 300 K, without spin–orbit coupling. The plasma frequency is Drude's, unscreened. All electrons are taken to have one mean free path λ, which isn't calculated. Correlations that make electrons heavier are left out.", "These are the figures of the magnetic order that is given, and can change much with that order.", "The remaining notes are on the crystal's structure and ground state.", "r²SCAN can give a metal moments that are too large, or that the real one lacks, and can choose the wrong order."], "caution": "The crystal's structure or ground state is in some doubt; see the notes after the results.", "values": {"plasma_frequency_eV": 3.19, "rms_fermi_velocity_1e5_m_per_s": 2.79, "resistivity_times_mean_free_path_1e-16_ohm_m2": 15.8, "lowest_plasma_frequency_eV": 2.49, "highest_plasma_frequency_eV": 3.49, "resistivity_times_mean_free_path_along_best_axis_1e-16_ohm_m2": 13.8, "resistivity_times_mean_free_path_along_worst_axis_1e-16_ohm_m2": 22.0}, "structure": {"cell": {"a": 3.924, "c": 11.457}, "sites": [["Mn", "1a", 0, 0, 0], ["Pd", "1c", 0.5, 0.5, 0], ["Pd", "2e", 0, 0.5, 0.5], ["Pd", "2h", 0.5, 0.5, 0.3335], ["Pd", "4i", 0, 0.5, 0.1686], ["Ga", "2g", 0, 0, 0.3354]], "relaxed_in": "r²SCAN", "starting_structure": "a calculated one from the Alexandria database"}, "ground_state": {"method": "r²SCAN", "program": "dft", "energy_above_hull_meV_per_atom": 40, "magnetic_order": "antiferromagnetic", "kind_of_order_is_decided_in_this_method": false}, "notes_on_the_results": {"notes": ["The plasma frequency is 3.49 eV in the ab plane and 2.49 along c, with a root mean square of 3.19. On their own k-mesh, these sums have 0.74 states per eV and atom at the Fermi level.", "The resistivity times λ is 13.8 × 10⁻¹⁶ Ω m² in the ab plane and 22.0 along c, with a harmonic mean of 15.8.", "The remaining notes are on the crystal's structure and ground state.", "The magnetic order is undecided, since the lowest states are too close to rank with confidence."]}, "run_times": {"this_property": ["r²SCAN single point with band energies, 19 runs (24 atoms, 324 k-points, spin-polarised): from 53 s (bands at 36 k-points) to 2.2 min (bands at 160 k-points) on 16 vCPUs (AMD EPYC), summing to 30 min.", "BoltzTraP2, band interpolation and Boltzmann transport, 5 runs (24 atoms): from 6 s (34 bands, 36 irreducible k-points) to 15 s (34 bands, 1,056 irreducible k-points) on 4 vCPUs (AMD EPYC), summing to 43 s.", "Together these used 8.1 vCPU-hours."]}}